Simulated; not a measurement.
{"formula": "MgSe", "space_group": "P6_3/mmc", "property": "electronic permittivity and Born charges", "method": {"name": "HSE06 perturbation theory, with the ions held, on the structure from r²SCAN", "program": "dft", "known_error": "In our tests of HSE06 on 19 crystals without moments, the electronic permittivity was typically 2% from the measured one, and at worst 35% too low."}, "notes": ["The indices and the reflectance, at normal incidence, hold well below the gap and above the vibrations, and the polarisability is by Clausius and Mossotti's relation. A single permittivity is a mean over directions, and the single index and the reflectance follow from the mean electronic permittivity. The principal indices are listed lowest first, and the birefringence is their spread.", "Tensors have x along a and y in the plane of a and b, and a Born tensor is that of the atom at its site's listed position, with a row for each direction of the field.", "The structure's stability wasn't tested in HSE06.", "The remaining notes are on the crystal's structure and ground state.", "The gap in r²SCAN is typically 20 to 30% too narrow, by our tests."], "caution": "The crystal's structure or ground state is in some doubt; see the notes after the results.", "values": {"electronic_permittivity": 5.93, "refractive_index": 2.43, "principal_refractive_indices": [2.434, 2.434, 2.435], "birefringence": 0.001, "reflectance_below_the_gap": 0.174, "electronic_polarisability_Å3_per_formula_unit": 6.1, "electronic_permittivity_tensor": [[5.93, 0, 0], [0, 5.93, 0], [0, 0, 5.93]], "born_charges_e": [{"site": "Mg", "mean": 2.4, "tensor": [[2.37, 0, 0], [0, 2.37, 0], [0, 0, 2.44]]}, {"site": "Se", "mean": -2.4, "tensor": [[-2.37, 0, 0], [0, -2.37, 0], [0, 0, -2.44]]}]}, "measured": ["Measured on MgSe (rock-salt, Fm-3m): electronic permittivity 5.95.", "Measured on MgSe (rock salt, Fm-3m): electronic permittivity 5.9.", "Measured on MgSe (phase not stated): refractive index 2.44 (at 589 nm).", "Measured on MgSe (rock salt, Fm-3m): refractive index 2.44 (at 589 nm)."], "structure": {"cell": {"a": 3.846, "c": 6.416}, "sites": [["Mg", "2a", 0, 0, 0], ["Se", "2c", "1/3", "2/3", 0.25]], "relaxed_in": "r²SCAN", "starting_structure": "a calculated one from the Alexandria database"}, "ground_state": {"method": "r²SCAN", "program": "dft", "energy_above_hull_meV_per_atom": 24, "magnetic_order": "none"}, "notes_on_the_results": {"notes": ["The remaining notes are on the crystal's structure and ground state.", "The crystal lies 24 meV per atom above another structure of this formula, one from the Materials Project in space group P6_3mc.", "Another structure of this formula, a measured one (COD 9008673) in space group Fm-3m, lies 12 meV per atom below the crystal."]}, "run_times": {"this_property": ["HSE06 single point (4 atoms, 48 k-points): 7 s on 16 vCPUs (Intel Xeon).", "HSE06 DFPT permittivity and Born charges with their ground state (4 atoms, 48 k-points, 600-point k-mesh for the field's response in a reduced basis, 1,568-point k-mesh for the sum of the electric susceptibility, 18-point k-mesh for the exact exchange in that response): 3.5 min on 16 vCPUs (Intel Xeon).", "Together these used 57 vCPU-minutes."]}}